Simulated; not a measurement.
{"material": "amorphous Si₉₄Ge₆ oxide", "nominal_atomic_percent": {"Ge": 2.0, "O": 66.67, "Si": 31.33}, "how_its_cells_were_made": "The learned potential PET-MAD-S 1.6 cooled 6 melts of about 99 atoms (starting temperature 4200 to 4500 K) at 92 to 99 K/ps, with its pressure corrected to DFT's, to 45% of their starting temperature, and then to 300 K in a few ps. VASP, in r²SCAN+rVV10 without spin, then relaxed each glass's atoms and volume at 0 K. Springs kept the hot anions from pairing. So fast a quench leaves more disorder than a real glass has, and the composition may really crystallise or unmix.", "cell": "Number 3 of 6. One cell's values scatter about the glass's.", "atoms_in_the_cell": {"Ge": 2, "O": 66, "Si": 31}, "structure": {"method": "A learned potential's quench, last relaxed in r²SCAN+rVV10 by our DFT code.", "cubic_cell_side_angstrom": 11.493, "positions_angstrom": {"Ge": [[3.2, 5.28, 4.3], [0.56, 6.27, 4.24]], "O": [[5.58, 7.89, 0.25], [11.15, 3.9, 8.67], [8.01, 1.0, 0.78], [1.94, 9.83, 0.27], [6.96, 8.53, 4.07], [1.12, 9.33, 9.38], [8.07, 2.59, 2.82], [11.41, 9.65, 1.93], [5.55, 6.79, 2.72], [1.9, 4.96, 9.46], [7.8, 0.48, 7.4], [10.19, 1.7, 9.83], [2.93, 4.93, 2.61], [10.06, 8.89, 9.24], [1.74, 2.63, 8.08], [9.74, 8.1, 3.53], [10.46, 5.61, 4.13], [4.05, 2.76, 8.96], [8.98, 10.32, 2.13], [6.46, 7.18, 6.31], [3.39, 7.13, 1.36], [8.05, 8.25, 10.79], [1.55, 5.57, 0.4], [7.68, 3.78, 0.61], [2.63, 7.49, 10.34], [8.32, 1.51, 5.08], [10.08, 2.54, 0.82], [3.14, 0.38, 8.3], [0.86, 2.74, 10.7], [5.24, 0.62, 9.9], [7.44, 5.02, 7.44], [7.3, 9.69, 6.31], [0.42, 7.79, 5.05], [5.47, 2.9, 11.16], [6.55, 5.03, 10.01], [8.78, 3.95, 9.48], [0.3, 7.55, 7.66], [6.8, 10.15, 0.81], [7.67, 9.89, 8.91], [9.29, 2.56, 7.38], [2.5, 8.5, 6.44], [6.99, 0.23, 3.06], [8.17, 7.32, 8.35], [10.36, 0.51, 6.36], [0.13, 6.93, 10.14], [3.5, 7.04, 4.49], [0.15, 0.4, 0.34], [6.59, 2.76, 8.75], [3.46, 1.12, 4.05], [9.01, 6.81, 5.94], [1.17, 0.26, 4.93], [0.24, 9.89, 6.53], [5.86, 2.08, 4.5], [3.88, 2.02, 6.43], [4.13, 3.89, 4.73], [10.47, 10.48, 4.25], [1.82, 11.44, 2.36], [7.96, 6.14, 3.67], [5.43, 10.64, 7.83], [1.62, 5.15, 5.05], [2.85, 9.83, 4.16], [3.75, 9.84, 9.81], [4.85, 9.08, 5.52], [1.06, 6.78, 2.66], [5.31, 5.26, 0.74], [7.72, 7.81, 1.7]], "Si": [[8.48, 2.51, 1.24], [1.58, 6.24, 10.42], [4.3, 2.26, 4.89], [5.38, 2.23, 9.7], [4.37, 11.07, 8.98], [7.03, 10.59, 7.62], [6.37, 8.61, 5.56], [6.28, 4.27, 11.43], [2.37, 11.4, 3.88], [7.04, 7.3, 3.04], [4.94, 6.76, 1.21], [7.69, 11.18, 1.69], [11.08, 1.81, 11.21], [2.4, 9.13, 10.36], [0.94, 10.71, 1.2], [3.39, 8.58, 5.09], [1.11, 3.55, 9.27], [10.15, 9.58, 2.96], [7.28, 1.62, 3.87], [7.33, 4.22, 8.84], [9.31, 6.72, 4.34], [9.87, 2.96, 8.83], [8.49, 8.58, 9.29], [3.18, 1.95, 7.87], [2.21, 6.1, 1.75], [0.88, 8.43, 6.45], [8.93, 1.24, 6.54], [11.31, 11.05, 5.5], [11.49, 8.19, 9.12], [7.79, 6.55, 6.99], [7.03, 8.59, 0.47]]}}, "density": {"method": "The volume that VASP's r²SCAN+rVV10 gave after the learned potential's quench.", "known_error": "It was 4% from the measured density (root mean square) in 45 oxide glasses and dense films.", "g_per_cm3": 2.27}, "thermal_conductivity": {"method": "Calculated by the harmonic theory of Allen and Feldman, in r²SCAN+rVV10 without spin, by our plane-wave PAW DFT code. That relaxed the cell's atoms again at its volume, to 0.003 eV/Å, and found its force constants by perturbation theory, at 500 eV and Γ. They were interpolated to 4×4×4 wavevectors, with the long-ranged forces of the Born charges. A mode's diffusivity sums its couplings to the others by the heat flux, and we gave that sum's delta function a Gaussian's standard deviation of 1.5 meV, which is four spacings of the lower half of the modes. The modes have Bose–Einstein statistics, and the structure is frozen at every temperature. Anharmonicity, the long free paths of sound waves, any electrons' heat and a film's interfaces are left out.", "known_error": "It usually reads low, and it failed its check on films. For about 55 bulk oxide glasses at room temperature, it gave a median 0.8 of the measured value, and 0.65 to 1.1 for eight in ten. About a quarter of those were measured as diffusivities, which we multiplied by our own heat capacities. For 19 oxide and nitride films the median was 0.8 too, but that range was 0.5 to 1.6, and it predicted the changes between one laboratory's films no better than assuming none. In–Zn and In–Ga–Zn oxides read 0.45 to 0.75, and no oxide of Hf or Zr could be checked. Other temperatures are nearly unchecked, and the cold values can be much lower still, as Si₃N₄'s was at 100 K.", "cautions": ["Some of these results are doubtful; see the notes after them."], "at_300_k_w_per_m_k": 0.94, "along_x_y_and_z_at_300_k_w_per_m_k": [1.01, 0.793, 1.01], "by_temperature_w_per_m_k": {"100 K": 0.503, "150 K": 0.676, "200 K": 0.793, "250 K": 0.877, "300 K": 0.94, "400 K": 1.03, "500 K": 1.08, "600 K": 1.12}, "notes_on_the_results": {"cautions": ["In this cell, some interpolated modes away from Γ are imaginary, and are left out."]}}, "dielectric_response": {"method": "Perturbation theory in r²SCAN+rVV10 by our DFT code, on a shifted 2×2×2 mesh, with the ions' part from the harmonic modes at Γ. One soft mode can dominate that part in a cell.", "known_error": "These weren't themselves checked against measurements. In 356 oxide cells both constants were a median 2% above those of a method in VASP, whose static constant erred by about 25% against measured oxides. That one was 1.6 to 1.8 times too high for five of nine films with much La or Zr, and only 0.4 to 0.6 of the four highest measured constants, those of Nb₂O₅, SrTa₂O₆, LaLuO₃ and a bismuth borate.", "electronic_dielectric_constant": 2.14, "static_dielectric_constant": 3.86, "mean_born_charges_e": {"Ge": 3.01, "O": -1.6, "Si": 3.2}}, "run_times": ["r²SCAN+rVV10 relaxation, perturbation theory with a field and Allen–Feldman sums in our DFT code (99 atoms): 469 s on 16 vCPUs (AMD EPYC)."]}